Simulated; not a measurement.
{"formula": "Ba10Cu5O17", "space_group": "P-1", "property": "vacancy", "of": {"defect": "O vacancy", "site": ["O", "2i", 0.4107, 0.2968, 0.7036], "charge": 0}, "method": {"name": "r²SCAN supercell, relaxed in a fixed cell", "program": "dft", "known_error": "In 25 pure metals the vacancy's energy was 0.3 eV from the measured one on average and up to 1.1 eV off, and O's in twelve oxides 0.8 eV and up to 1.9; no alloy or metallic compound was checked, and of magnetic compounds only two oxides, whose O vacancies were 0.3 and 0.9 eV too high."}, "notes": ["It is in an antiferromagnetic supercell of 64 atoms that repeats every 9.0 Å.", "In the compound the chemical potential of O is at most its element's, and wherever it is lower, the vacancy costs less by as much.", "An element's sites are numbered in the order in which the structure lists them.", "The remaining notes are on the crystal's structure and ground state.", "Without a U, r²SCAN can turn an insulating oxide or halide with moments into a metal.", "r²SCAN can give a metal moments that are too large, or that the real one lacks, and can choose the wrong order."], "values": {"formation_energy_with_its_atom_put_in_its_element_eV": 0.29, "the_same_with_no_atom_moved_eV": 0.95, "element_as": "O₂ molecules", "change_of_net_moment_muB": 0.3}, "structure": {"cell": {"a": 5.707, "b": 8.989, "c": 10.693, "alpha": 93.84, "beta": 91.67, "gamma": 107.13}, "sites": [["Ba", "2i", 0.0351, 0.0304, 0.684], ["Ba", "2i", 0.1995, 0.3733, 0.9109], ["Ba", "2i", 0.2185, 0.4288, 0.283], ["Ba", "2i", 0.3956, 0.7729, 0.5127], ["Ba", "2i", 0.4111, 0.8253, 0.882], ["Cu", "1a", 0, 0, 0], ["Cu", "2i", 0.2074, 0.3988, 0.6008], ["Cu", "2i", 0.3831, 0.7929, 0.206], ["O", "1h", 0.5, 0.5, 0.5], ["O", "2i", 0.0774, 0.6917, 0.3072], ["O", "2i", 0.0884, 0.1759, 0.1161], ["O", "2i", 0.0988, 0.2291, 0.4747], ["O", "2i", 0.2786, 0.0854, 0.914], ["O", "2i", 0.28, 0.5842, 0.711], ["O", "2i", 0.2849, 0.632, 0.0748], ["O", "2i", 0.4107, 0.2968, 0.7036], ["O", "2i", 0.4524, 0.9812, 0.3089]], "relaxed_in": "r²SCAN", "starting_structure": "a calculated one from the Materials Project"}, "ground_state": {"method": "r²SCAN", "program": "dft", "energy_above_hull_meV_per_atom": 40, "magnetic_order": "antiferromagnetic"}, "notes_on_the_results": {"notes": ["Of the sites that DFT relaxed, the cheapest is O8.", "Relaxing moves the nearest atoms: 2 Cu by under 0.01 Å.", "The vacancy is set against the supercell relaxed without it, which lies 0.07 eV under the undistorted crystal. A learned potential (PET-OMat) gave DFT its first guesses, and found no other low minimum by pushing the atoms around this vacancy. From the undistorted crystal, DFT reached the same energy. Also relaxed: O2, 0.64 eV higher (its largest move is O's 0.22 Å). That comparison is only on the relaxation's coarser k-points. Further sites were relaxed only with that potential, which puts O1, O5, O4 and 4 more higher, though it can misrank them."]}, "run_times": {"this_property": ["The learned potential PET-OMat, relaxations of a supercell with a vacancy (63 atoms, 9 defect positions): 35 s on 16 vCPUs (Intel Xeon).", "r²SCAN relaxation in a fixed cell, 4 runs (18 k-points, spin-polarised): from 3.0 min (64 atoms, 8 steps) to 13 min (63 atoms, 9 steps) on 16 vCPUs (AMD EPYC), summing to 23 min.", "r²SCAN single point, 8 runs (spin-polarised): from 75 s (64 atoms, 18 k-points) to 21 min (63 atoms, 144 k-points) on 16 vCPUs (AMD EPYC), summing to 45 min.", "Together these used 18 vCPU-hours.", "Its runs, timed or not, include those on the perfect crystal, but not any shared ones behind its element's energy."]}}